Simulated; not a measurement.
{"formula": "B4CO4", "space_group": "I-4", "property": "refractive index and optical absorption", "method": {"name": "r²SCAN by independent particles, moved to HSE06's gap, without excitons, local fields, phonons or spin–orbit coupling", "program": "dft", "known_error": "In our tests on 54 crystals with direct gaps over 1.2 eV, it missed the refractive index measured below the gap by 3% on average, while Abbe numbers were about a quarter too high, and absorption near the edge was often only half the measured."}, "notes": ["The onsets share the error of HSE06's gap. In our tests on 19 crystals other than halides to which it gave over 6 eV, HSE06 missed the measured gap, mostly an edge of absorption, by 0.65 eV on average, and was usually too narrow.", "Coordinates of k are in the reciprocal axes of the conventional cell.", "The remaining notes are on the crystal's structure and ground state.", "The gap in r²SCAN is typically 20 to 30% too narrow, by our tests."], "structure": {"cell": {"a": 5.7, "c": 3.69}, "sites": [["B", "8g", 0.1027, 0.1958, 0.2498], ["C", "2a", 0, 0, 0], ["O", "8g", 0.1113, 0.7163, 0.4609]], "relaxed_in": "r²SCAN", "starting_structure": "a calculated one from the Open Quantum Materials Database"}, "values": {"refractive_index_at_long_wavelengths": 1.87, "electronic_permittivity": 3.5, "refractive_index_at_589_nm": 1.89, "birefringence_at_long_wavelengths": 0.003, "birefringence_at_589_nm": 0.003, "abbe_number": 87, "onset_of_direct_absorption_at_1_per_μm_eV": 7.37, "onset_above_band_gap_eV": 0.34, "onset_of_direct_absorption_at_10_per_μm_eV": 8.49, "direct_absorption_at_589_nm_per_μm": 0, "efficiency_of_an_ideal_solar_cell_0.5_μm_thick_by_direct_absorption_percent": 0.0}, "ground_state": {"method": "r²SCAN", "program": "dft", "energy_above_hull_meV_per_atom": 77, "magnetic_order": "none"}, "notes_on_the_results": {"notes": ["Every transition is moved up by 0.93 eV, which makes the least direct gap 7.35 eV, as in HSE06. The band gap in HSE06 is 7.04 eV, and without phonons nothing is absorbed between the two.", "The transition across r²SCAN's least direct gap, at the zone-boundary point k = (0.5, 0.5, 0), is allowed: its Kane energy 2|p|²/m is 1.17 eV, as a mean over polarisations (1.8 across c and 0.00 along c).", "Some polarisation reaches 1 per μm at 7.36 eV, and at 7.80 eV all of them do, a spread of 0.44 eV. By axis, it is first reached at 7.36 eV across c and 7.80 eV along c.", "Up to 14 eV, the mean ε₂, smoothed by 0.1 eV, has peaks of 6.1 at 11.9 eV and 6.0 at 13.7 eV."]}, "run_times": {"this_property": ["HSE06 single point with band energies (9 atoms, 5×5×5 k-mesh, bands at 4 k-points): 9 s on 16 vCPUs (Intel Xeon).", "r²SCAN single point with independent-particle optics (9 atoms, 256 k-points, 128-point k-mesh for the optics, 40 bands, k·p interpolation between the k-points): 12 s on 4 vCPUs (Intel Xeon).", "r²SCAN single point with independent-particle optics (9 atoms, 256 k-points, 1 k-point for the optics, 15 empty bands): 6 s on 4 vCPUs (Intel Xeon).", "Together these used 3.6 vCPU-minutes."]}}